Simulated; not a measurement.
{"formula": "C6H4N10S2Zn", "space_group": "C2/c", "property": "Seebeck coefficient against doping and temperature", "of": {"carriers": "holes"}, "method": {"name": "Boltzmann equation at a constant relaxation time, on r²SCAN's bands with spin–orbit coupling and without rVV10", "program": "The DFT code and BoltzTraP2 26.3.1", "known_error": "In our only tests with gaps over 1 eV in r²SCAN, on three oxides and TiCoSb, whose gaps reach 2.2 eV, it fell short of all 14 measured coefficients, typically by a third. Our checks add no k-points between the lines that a note describes, so a value can occasionally be off by several times what they show, above all where many bands cross near an edge, as in a supercell."}, "notes": ["Each mass is that of one parabolic band with as many holes and the same conductivity or Seebeck coefficient. Those are of the holes alone, and count the undoped crystal's own among them.", "The values without an axis are for grains of all orientations side by side. In so low a symmetry the axes are the conductivity's principal ones, which are found anew at each doping and temperature.", "While one sign of carrier conducts, the coefficient depends on how the relaxation time changes with energy, and not on its length. The second set of values has scattering in proportion to the density of states, which in doped crystals missed measurements by more, nearly always falling short, and sometimes had the wrong sign.", "Doping only moves the Fermi level in the static crystal's bands, which is crude at 10²¹ per cm³. Phonon drag and polarons are left out, and whether the crystal can be so doped or so heated isn't calculated.", "The remaining notes are on the crystal's structure and ground state.", "The gap in r²SCAN+rVV10 is typically 20 to 30% too narrow, by our tests."], "caution": "Some of these results are doubtful; see the notes after them.", "structure": {"cell": {"a": 11.827, "b": 5.728, "c": 17.767, "beta": 106.96}, "sites": [["Zn", "4e", 0, 0.2337, 0.25], ["C", "8f", 0.0428, 0.0763, 0.6201], ["C", "8f", 0.1518, 0.5098, 0.8852], ["C", "8f", 0.2268, 0.2239, 0.8329], ["N", "8f", 0.0213, 0.0634, 0.1627], ["N", "8f", 0.126, 0.4579, 0.3094], ["N", "8f", 0.1735, 0.3625, 0.7758], ["N", "8f", 0.2158, 0.3089, 0.9027], ["N", "8f", 0.2403, 0.3061, 0.0274], ["H", "8f", 0.1265, 0.3807, 0.4269], ["H", "8f", 0.2255, 0.4346, 0.1711], ["S", "8f", 0.0701, 0.2688, 0.5619]], "relaxed_in": "r²SCAN+rVV10", "starting_structure": "a measured one from the Crystallography Open Database"}, "values": {"net_doping_per_cm3": [1e+18, 1e+19, 1e+20, 1e+21], "seebeck_coefficient_microvolt_per_K": {"300 K": [728, 529, 331, 139], "600 K": [786, 588, 389, 191], "900 K": [777, 613, 415, 215]}, "seebeck_coefficient_with_scattering_by_density_of_states_microvolt_per_K": {"300 K": [699, 500, 302, 104], "600 K": [764, 565, 367, 171], "900 K": [714, 601, 404, 206]}, "seebeck_coefficient_by_axis_microvolt_per_K": {"best conducting": {"300 K": [721, 523, 324, 128], "600 K": [777, 579, 380, 182], "900 K": [784, 605, 406, 206]}, "second": {"300 K": [null, null, null, null], "600 K": [null, null, null, 236], "900 K": [754, 642, 444, 241]}, "third": {"300 K": [825, 627, 432, 235], "600 K": [null, null, null, null], "900 K": [null, null, null, null]}}, "conductivity_over_relaxation_time_1e18_per_ohm_m_s": {"300 K": [0.0037, 0.037, 0.36, 3.2], "600 K": [0.0024, 0.024, 0.24, 2.2], "900 K": [0.0018, 0.017, 0.17, 1.6]}, "conductivity_over_relaxation_time_by_axis_1e18_per_ohm_m_s": {"best conducting": {"300 K": [0.0092, 0.092, 0.91, 7.7], "600 K": [0.0056, 0.056, 0.56, 4.9], "900 K": [0.004, 0.039, 0.39, 3.5]}, "second": {"300 K": [null, null, null, null], "600 K": [null, null, null, 0.91], "900 K": [0.00082, 0.0078, 0.078, 0.76]}, "third": {"300 K": [0.00063, 0.0063, 0.064, 0.75], "600 K": [null, null, null, null], "900 K": [null, null, null, null]}}, "undoped_seebeck_coefficient_microvolt_per_K": {"900 K": -160}, "undoped_seebeck_coefficient_with_scattering_by_density_of_states_microvolt_per_K": {"900 K": -517}, "undoped_seebeck_coefficient_by_axis_microvolt_per_K": {"best conducting": {"900 K": 112}, "second": {"900 K": -562}, "third": {"900 K": null}}, "undoped_conductivity_over_relaxation_time_1e18_per_ohm_m_s": {"900 K": 0.00048}, "undoped_conductivity_over_relaxation_time_by_axis_1e18_per_ohm_m_s": {"best conducting": {"900 K": 0.00079}, "second": {"900 K": 0.00045}, "third": {"900 K": null}}, "undoped_carriers_of_each_sign_per_cm3": {"900 K": 1.1e+17}, "fermi_level_below_the_valence_band_top_eV": {"300 K": [-0.17, -0.11, -0.05, 0.02], "600 K": [-0.39, -0.27, -0.15, -0.02], "900 K": [-0.62, -0.44, -0.26, -0.08]}, "conductivity_mass_in_electron_masses": {"300 K": [7.6, 7.6, 7.8, 8.9], "600 K": [12, 12, 12, 13], "900 K": [16, 16, 16, 18]}, "seebeck_mass_in_electron_masses": {"300 K": [6.1, 6.1, 6.1, 5.5], "600 K": [4.8, 4.8, 4.8, 4.4], "900 K": [3.9, 3.9, 3.9, 3.6]}, "highest_power_factor_over_relaxation_time_1e10_W_per_m_K2_s": {"300 K": 6.5, "600 K": 7.9, "900 K": 7.4}, "doping_at_that_power_factor_per_cm3": {"300 K": 6e+20, "600 K": 1e+21, "900 K": 1e+21}, "seebeck_coefficient_at_that_power_factor_microvolt_per_K": {"300 K": 182, "600 K": 191, "900 K": 215}, "gap_of_these_bands_eV": 1.5}, "ground_state": {"method": "r²SCAN+rVV10", "program": "dft", "energy_above_hull_meV_per_atom": 388, "magnetic_order": "none"}, "notes_on_the_results": {"notes": ["The undoped crystal's own electrons and holes change the coefficient by 10 μV/K or more up to 10¹⁸ per cm³ at 900 K, and the second set's often at heavier doping and lower temperature too. Those values hang on the gap, and on giving electrons and holes the same relaxation time. r²SCAN usually makes a gap too narrow. HSE06 gives these bands a gap of 2.39 eV.", "The holes are so heavy that they may hop rather than move in bands, which the calculation assumes.", "The bands have a gap of 1.50 eV, against a gap of 1.51 eV without spin–orbit coupling.", "The sums count the calculated bands' states within 1.2 eV of the band edges, with BoltzTraP2's limit on the Fermi function's argument (fd._FD_XMAX) set to 60. For the second set, our script finds the mean squared velocity at each energy in bins of 0.005 meV, on up to eight randomly shifted k-meshes.", "BoltzTraP2 interpolated the bands from 182 k-points that symmetry leaves distinct, and misses further points near the edges by about 2 meV. The crystal's lattice planes lie up to 17.0 Å apart, so each k-point near a band edge was put on a line of 16 across the zone, at right angles to those planes. As a check, the sums were repeated with lines of half as many, and with a Fourier series that is smoother from one line to the next, each time with other random shifts. That changes the given tables of Seebeck coefficients and conductivities by 5% or less, with a coefficient's size taken as at least 86 μV/K and at most 500. Any that it changes by over 5%, or doesn't give, is null, as is an axis's coefficient wherever its conductivity is. So is any mass or power factor that rests on one, or itself changes by over 10%, or whose best doping isn't settled.", "The undoped values hang on the gap, and the coefficient above all on the assumption that electrons and holes have the same relaxation time. At 300 and 600 K so few carriers cross the gap that they aren't given.", "The highest power factor is sought among the dopings of 10¹⁷ to 10²¹ per cm³ that give the coefficient the carriers' own sign, and leave the Fermi level within 0.5 eV of the gap. At 600 and 900 K it is still rising at one of those limits."]}, "run_times": {"this_property": ["r²SCAN single point (46 atoms, 15 k-points): 19 s on 4 vCPUs (AMD EPYC).", "r²SCAN single point (46 atoms, 80 k-points): 17 s on 16 vCPUs (AMD EPYC).", "r²SCAN single point with band energies, 3 runs (46 atoms, 15 k-points): from 12 s (bands at 26 k-points) to 18 s (bands at 58 k-points) on 16 vCPUs (AMD EPYC), summing to 47 s.", "r²SCAN+SOC single point with band energies, 2 runs (46 atoms, 15 k-points): 59 s (bands at 40 k-points) and 97 s (bands at 28 k-points) on 16 vCPUs (Intel Xeon).", "r²SCAN+SOC single point with band energies (46 atoms, 15 k-points, bands at 160 k-points): 1.8 min on 16 vCPUs (Intel Xeon).", "BoltzTraP2, band interpolation and Boltzmann transport, 3 runs (46 atoms, 10 bands): from 6 s (94 irreducible k-points) to 19 s (182 irreducible k-points) on 4 vCPUs (AMD EPYC), summing to 41 s.", "Together these used 91 vCPU-minutes."]}}